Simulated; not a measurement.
{"formula": "La2Ir4ZnSi3", "space_group": "P-4m2", "property": "relaxed structure and formation energy", "method": {"name": "r²SCAN", "program": "our DFT code", "known_error": "On alloys and other crystals with few anions or none in our tests, it missed measured formation enthalpies by 0.05 eV per atom and volumes by 1.5% on average. Its competing phases and elements may have used any of our builds. Put on one zero, their energies agreed within 0.13 meV per atom in nine of ten, but about one magnetic run in fifty ended in another state."}, "notes": ["A learned potential took the relaxation's first steps, and DFT finished it. No distortion of lower symmetry was looked for, except any that an order of spins or orbitals brings, so the crystal may be unstable against one.", "The values with spin–orbit coupling rest on a further run, with no atom moved. All the others leave it out. In our tests on six compounds, our DFT code and VASP differed by 0.01 eV per atom on average in the coupling's effect on the formation energy.", "The hull is built from a list of measured and predicted phases of these elements, in the same method. Most of those were relaxed by a learned potential and then loosely by DFT, which in a few left the potential's cell as it was.", "In our tests the cohesive energies of 22 transition metals missed by 0.4 eV per atom on average, and a compound carries its elements' errors in proportion.", "The states at the Fermi level are averaged over about 0.1 eV.", "A label such as Ir1 counts that element's sites, in the structure's order.", "The formation energy is relative to double hcp La, fcc Ir, hcp Zn and diamond Si.", "Our list of phases has no other structure of this formula, so none was compared."], "structure": {"cell": {"a": 4.193, "c": 10.105}, "sites": [["La", "2g", 0, 0.5, 0.2549], ["Ir", "1a", 0, 0, 0], ["Ir", "1b", 0.5, 0.5, 0], ["Ir", "2g", 0, 0.5, 0.6356], ["Zn", "1c", 0.5, 0.5, 0.5], ["Si", "1d", 0, 0, 0.5], ["Si", "2g", 0, 0.5, 0.8754]], "relaxed_in": "r²SCAN", "before_relaxation": {"source": "a calculated one from the Alexandria database", "space_group": "P-4m2", "cell": {"a": 4.207, "c": 10.193}, "sites": [["La", "2g", 0, 0.5, 0.2545], ["Ir", "1a", 0, 0, 0], ["Ir", "1b", 0.5, 0.5, 0], ["Ir", "2g", 0, 0.5, 0.6368], ["Zn", "1c", 0.5, 0.5, 0.5], ["Si", "1d", 0, 0, 0.5], ["Si", "2g", 0, 0.5, 0.875]]}}, "values": {"formation_energy_eV_per_atom": -1.0, "energy_above_hull_meV_per_atom": 7, "cohesive_energy_eV_per_atom": 6.18, "band_gap_eV": 0.0, "states_at_fermi_level_per_eV_per_atom": 0.62, "unenhanced_sommerfeld_coefficient_mJ_per_K2_per_mol_of_atoms": 1.46, "density_g_per_cm3": 11.18, "volume_Å3_per_atom": 17.76, "magnetic_order": "none", "formation_energy_with_spin_orbit_eV_per_atom": -0.989, "band_gap_with_spin_orbit_eV": 0.0, "states_at_fermi_level_with_spin_orbit_per_eV_per_atom": 0.6, "dimensions_of_bonding": 3, "is_polar": false, "nearest_neighbours_Å": {"Ir–Si": 2.42, "Ir–Zn": 2.5, "La–Ir": 3.16}, "neighbours": {"La": "8 Ir (4 at 3.16 and 4 at 3.32 Å), 6 Si at 3.24 Å and 2 Zn at 3.24 Å [1 more Si at 3.84 Å]", "Ir1 and Ir2": "4 Si at 2.45 Å, 4 Ir at 2.96 Å and 4 La at 3.32 Å", "Ir3": "3 Si (1 at 2.42 and 2 at 2.50 Å), 2 Zn at 2.50 Å and 4 La at 3.16 Å", "Zn": "4 Ir at 2.50 Å, 4 Si at 2.96 Å and 4 La at 3.24 Å", "Si1": "4 Ir at 2.50 Å, 4 Zn at 2.96 Å and 4 La at 3.24 Å [distorted cuboctahedron]", "Si2": "5 Ir (1 at 2.42 and 4 at 2.45 Å) and 4 La at 3.24 Å [1 more La at 3.84 Å]"}, "shortest_distances_of_other_pairs_Å": {"Si–Si": 3.89}, "lowest_mixture_of_other_formulas": [{"formula": "LaIr2Si2", "space_group": "I4/mmm", "share_of_atoms": 0.556, "formation_energy_eV_per_atom": -1.125, "structure_is_from": "the Materials Project"}, {"formula": "LaIr2Si", "space_group": "I4_1/amd", "share_of_atoms": 0.311, "formation_energy_eV_per_atom": -1.075, "structure_is_by_analogy": true}, {"formula": "LaIr2Zn9", "space_group": "I4_1/amd", "share_of_atoms": 0.133, "formation_energy_eV_per_atom": -0.358, "structure_is_from": "Alexandria"}], "energy_above_that_mixture_meV_per_atom": 7}, "notes_on_the_results": {"notes": ["The relaxed crystal is itself among the listed phases, one from Alexandria.", "No lower state came from starting with parallel or opposed spins."]}, "run_times": {"relaxation_and_ground_state": ["The learned potential PET-MAD, first guess at the structure, which DFT may not use (10 atoms): 9 s on 4 vCPUs (AMD EPYC).", "Our DFT code, r²SCAN single point, 8 runs (10 atoms): from 16 s (64 k-points, spin-polarised) to 41 s (196 k-points, spin-polarised, light settings) on 4 vCPUs (AMD EPYC), summing to 3.3 min.", "Our DFT code, r²SCAN single point, 4 runs (20 atoms, spin-polarised, light settings): from 15 s (98 k-points) to 29 s (108 k-points) on 16 vCPUs (AMD EPYC), summing to 87 s.", "Our DFT code, r²SCAN relaxation (10 atoms, 256 k-points, 5 steps): 12 s on 16 vCPUs (AMD EPYC).", "Our DFT code, r²SCAN single point with band energies (10 atoms, 256 k-points, bands at 126 k-points): 12 s on 16 vCPUs (AMD EPYC).", "Our DFT code, r²SCAN single point with density of states (10 atoms, 147 k-points, 1,176-point k-mesh for the density of states): 24 s on 4 vCPUs (AMD EPYC).", "Our DFT code, r²SCAN+SOC single point with density of states (10 atoms, 147 k-points, 1,176-point k-mesh for the density of states): 33 s on 16 vCPUs (AMD EPYC).", "Together these used 54 vCPU-minutes."]}}